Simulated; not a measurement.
{"formula": "GdYO2", "space_group": "R-3m", "property": "electric field gradients and quadrupole couplings", "method": {"name": "r²SCAN", "program": "dft", "known_error": "In our tests on 74 crystals, none a known magnet or with a U, 83 quadrupole couplings lay typically 10% from the measured ones, but small ones can be far off, and in four salts with nearly degenerate d orbitals Fe's Mössbauer splittings were mostly 1.6 to 3 times too large."}, "notes": ["The gradients are for atoms at rest. Vzz is the tensor's principal value of largest size. A coupling is the size of eQVzz/h, for the isotope's tabulated quadrupole moment Q (Stone, IAEA, INDC(NDS)-0833, 2021).", "Spin–orbit coupling is left out, which can move the gradients at and beside Gd. In our tests it moved some heavy elements' by next to nothing, and Bi's in Bi₂Se₃ by over half.", "The gradient at Gd is less sure than the known error says: in our tests on three metals, Gd's was 0.4 to 1.6 times the measured one.", "The gradients are those of the magnetic state, whose order, uneven filling of the orbitals or slight distortion can give a site a gradient or an asymmetry that the structure's symmetry forbids. Where it makes a site's atoms differ, the largest is given. An NQR line leaves out the hyperfine field of that order, which would split it.", "The remaining notes are on the crystal's structure and ground state.", "A non-collinear magnetic order, of which none was calculated, may be lower.", "Without a U, r²SCAN can turn an insulating oxide or halide with moments into a metal.", "r²SCAN can choose the wrong magnetic order in a metal."], "caution": "Some of these results are doubtful; see the notes after them.", "structure": {"cell": {"a": 3.586, "c": 19.66}, "sites": [["Gd", "3a", 0, 0, 0], ["Y", "3b", 0, 0, 0.5], ["O", "6c", 0, 0, 0.1136]], "relaxed_in": "r²SCAN", "starting_structure": "a calculated one from the Alexandria database"}, "values": {"sites": {"Gd": {"Vzz_1e21_V_per_m2": -52.5, "asymmetry": 0.01, "isotope": "155Gd", "quadrupole_coupling_size_MHz": 1612, "highest_NQR_line_MHz": 806}, "Y": {"Vzz_1e21_V_per_m2": 10.4, "asymmetry": 0.01}, "O": {"Vzz_1e21_V_per_m2": -2.22, "asymmetry": 0.04, "Vzz_axis": "along c (towards a neighbouring Gd)", "isotope": "17O", "quadrupole_coupling_size_MHz": 1.37, "highest_NQR_line_MHz": 0.411}}}, "ground_state": {"method": "r²SCAN", "program": "dft", "energy_above_hull_meV_per_atom": 103, "magnetic_order": "antiferromagnetic"}, "notes_on_the_results": {"notes": ["By Löwdin's projections, O's p orbital along the axis of Vzz holds 1.68 electrons, and the two across it 1.66 each on average. These counts move charge from anions to cations, so they compare only between sites with like neighbours, and to about 0.03 electron. In our tests an imbalance of under 0.2 electron followed the gradient poorly.", "At Gd and Y, a coarser mesh of k-points may change the gradient by up to a quarter, or by 0.04 × 10²¹ V/m² where it is small.", "The remaining notes are on the crystal's structure and ground state.", "In its magnetic order, a distortion strains the crystal by up to 0.3%, which is averaged out in the structure that is given."]}, "run_times": {"this_property": ["r²SCAN single point with electric field gradients, 2 runs (8 atoms, spin-polarised): 72 s (1,440 k-points) and 2.0 min (3,000 k-points) on 16 vCPUs (AMD EPYC).", "r²SCAN single point (8 atoms, 588 k-points, spin-polarised): 39 s on 16 vCPUs (AMD EPYC).", "Together these used 62 vCPU-minutes."]}}